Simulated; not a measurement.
{"formula": "GaAlBi2", "space_group": "R3m", "property": "electric field gradients and quadrupole couplings", "method": {"name": "r²SCAN+rVV10", "program": "dft", "known_error": "In our tests on 74 crystals, 83 quadrupole couplings of various elements lay typically 10% from the measured ones, and within 25% four times in five, though small ones can be far off."}, "notes": ["The gradients are for atoms at rest. Vzz is the tensor's principal value of largest size. A coupling is the size of eQVzz/h, for the isotope's tabulated quadrupole moment Q (Stone, IAEA, INDC(NDS)-0833, 2021, and for Bi arXiv:2503.19488). A site's number counts its element's sites in the structure's order. The gradients are calculated with harder PAW data than usual, which can change the gradients at elements other than Bi by about a tenth.", "Spin–orbit coupling is left out, which can move the gradients at and beside Bi. In our tests it moved some heavy elements' by next to nothing, and Bi's in Bi₂Se₃ by over half."], "caution": "Some of these results are doubtful; see the notes after them.", "structure": {"cell": {"a": 4.477, "c": 21.928}, "sites": [["Ga", "3a", 0, 0, 0], ["Al", "3a", 0, 0, 0.4996], ["Bi", "3a", 0, 0, 0.1247], ["Bi", "3a", 0, 0, 0.6251]], "relaxed_in": "r²SCAN+rVV10", "starting_structure": "a guess, made by putting other elements into another crystal's structure, and relaxing or resizing it with learned potentials"}, "values": {"sites": {"Ga": {"Vzz_1e21_V_per_m2": -0.06, "asymmetry": 0.0, "isotope": "69Ga", "quadrupole_coupling_size_MHz": 0.245, "highest_NQR_line_MHz": 0.123}, "Al": {"Vzz_1e21_V_per_m2": 0.05, "asymmetry": 0.0, "isotope": "27Al", "quadrupole_coupling_size_MHz": 0.186, "highest_NQR_line_MHz": 0.056}, "Bi1": {"Vzz_1e21_V_per_m2": 13.5, "asymmetry": 0.0, "Vzz_axis": "along c (towards a neighbouring Ga)", "isotope": "209Bi", "quadrupole_coupling_size_MHz": 138, "highest_NQR_line_MHz": 23.0}, "Bi2": {"Vzz_1e21_V_per_m2": -14.1, "asymmetry": 0.0, "Vzz_axis": "along c (towards a neighbouring Al)", "isotope": "209Bi", "quadrupole_coupling_size_MHz": 143, "highest_NQR_line_MHz": 23.9}}}, "ground_state": {"method": "r²SCAN+rVV10", "program": "dft", "energy_above_hull_meV_per_atom": 18, "magnetic_order": "none"}, "notes_on_the_results": {"notes": ["By Löwdin's projections, Bi1's p orbital along the axis of Vzz holds 1.11 electrons, and the two across it 1.16 each on average; Bi2's p orbital along the axis of Vzz holds 1.13 electrons, and the two across it 1.08 each on average. These counts move charge from anions to cations, so they compare only between sites with like neighbours, and to about 0.03 electron. In our tests an imbalance of under 0.2 electron followed the gradient poorly.", "At Ga and Al, a coarser mesh of k-points may change the gradient by up to a quarter, or by 0.04 × 10²¹ V/m² where it is small.", "The remaining notes are on the crystal's structure and ground state.", "The ground state's bands, in r²SCAN+rVV10, touch or overlap only slightly, and that functional can close a real gap.", "Spin–orbit coupling takes the ground state's density of states at the Fermi level from 0.01 to 0.03 per eV per atom."]}, "run_times": {"this_property": ["r²SCAN+rVV10 single point with electric field gradients, 2 runs (4 atoms, 800 eV cutoff): 34 s (2,916 k-points) and 78 s (8,788 k-points) on 16 vCPUs (AMD EPYC).", "r²SCAN+rVV10 single point (4 atoms, 1,728 k-points): 25 s on 4 vCPUs (AMD EPYC).", "Together these used 32 vCPU-minutes."]}}